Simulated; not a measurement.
{"formula": "Ba3IrO6", "space_group": "C2/m", "property": "phonon spectrum", "method": {"name": "harmonic phonons by finite displacements in r²SCAN", "program": "Our DFT code for the forces and phonopy 4.13 for the dynamical matrices, with our own scripts for the force constants, their interpolation and the sums", "known_error": "In our tests of r²SCAN, 11 of 136 crystals with a measured structure had an imaginary mode, and in 7 crystals whose lowest mode was at 20i to 73i cm⁻¹, VASP's lay within 9 cm⁻¹ of it. Those tests had phonopy's usual interpolation, and not this one, which hasn't been tested against measurement. It's least sure for the softest sound waves, which it can make too stiff or too soft, above all in layers, chains or molecules."}, "notes": ["The force constants are from frozen waves at 6 distinct wavevectors, on a superlattice that is at least 12 Å across.", "The LO–TO splitting is from Born charges and ε∞ found by perturbation theory in our DFT code with PBEsol+U, on the crystal as relaxed in PBEsol+U, with a U of 2.5 eV on Ir, so the longitudinal modes and the highest frequency are less sure than the rest.", "The zone's boundary is listed only where a wave doubles the cell.", "A negative frequency is an imaginary one.", "Wavevectors q are in the reciprocal axes of the conventional cell.", "The values leave out spin–orbit coupling.", "The remaining notes are on the crystal's structure and ground state.", "With spin–orbit coupling a gap in r²SCAN is usually too narrow, so it needn't be nearer the real one than the gap without.", "The magnetic orders were compared without spin–orbit coupling, which is strong on Ir, and can change which is lowest.", "r²SCAN can choose the wrong magnetic order, or give one to a crystal that really has none."], "caution": "Some of these results are doubtful; see the notes after them.", "values": {"has_imaginary_modes": true, "most_imaginary_frequency_cm-1": -20, "most_imaginary_at": "q = (1, 0, 0)", "highest_frequency_cm-1": 723, "optical_frequencies_at_gamma_cm-1": [73, 92, 94, 96, 103, 108, 112, 124, 130, 137, 149, 190, 225, 266, 288, 318, 327, 348, 353, 359, 374, 527, 536, 538, 538, 554, 723], "frequencies_at_zone_boundary_cm-1": {"q = (1, 0, 0)": [-20, 44, 51, 67, 74, 84, 86, 90, 93, 105, 138, 140, 141, 159, 176, 246, 271, 291, 331, 338, 352, 359, 392, 412, 536, 542, 542, 588, 607, 705], "q = (1/2, 1/2, 0)": [-19, 58, 62, 68, 72, 88, 100, 114, 121, 123, 127, 133, 146, 161, 169, 252, 272, 290, 338, 342, 348, 362, 380, 388, 521, 543, 551, 565, 680, 704], "q = (0, 0, 1/2)": [21, 25, 61, 62, 74, 82, 86, 104, 111, 125, 129, 134, 141, 156, 164, 230, 280, 280, 325, 331, 345, 353, 390, 404, 527, 534, 557, 567, 675, 707], "q = (1, 0, 1/2)": [28, 35, 63, 71, 78, 79, 82, 101, 123, 127, 131, 133, 146, 156, 170, 237, 275, 281, 322, 346, 356, 361, 390, 395, 524, 531, 555, 562, 680, 704], "q = (1/2, 1/2, 1/2)": [51, 56, 65, 67, 77, 78, 88, 95, 99, 103, 140, 146, 156, 168, 171, 248, 269, 275, 337, 341, 352, 357, 389, 393, 534, 544, 547, 574, 619, 708]}, "dispersion_cm-1": {"(ζ, 0, 0)": {"ζ = 0": [0, 0, 0, 73, 92, 94, 96, 108, 109, 112, 130, 137, 148, 163, 190, 225, 266, 288, 318, 341, 353, 359, 370, 374, 535, 538, 538, 553, 625, 723], "ζ = 1/2*": [-17, 32, 70, 72, 73, 81, 97, 97, 103, 108, 134, 139, 141, 156, 178, 236, 280, 281, 322, 345, 349, 364, 379, 394, 535, 537, 545, 564, 631, 718], "ζ = 3/4*": [-21, 40, 58, 67, 79, 81, 84, 93, 100, 110, 135, 138, 140, 159, 176, 243, 274, 288, 327, 343, 349, 361, 388, 407, 536, 541, 544, 573, 622, 710], "ζ = 1": [-20, 44, 51, 67, 74, 84, 86, 90, 93, 105, 138, 140, 141, 159, 176, 246, 271, 291, 331, 338, 352, 359, 392, 412, 536, 542, 542, 588, 607, 705]}, "(0, ζ, 0)": {"ζ = 0": [0, 0, 0, 73, 94, 96, 103, 106, 108, 112, 124, 137, 149, 165, 190, 227, 266, 288, 327, 348, 353, 356, 359, 374, 527, 535, 538, 554, 642, 723], "ζ = 1/2*": [39, 44, 55, 66, 83, 84, 97, 99, 117, 120, 139, 147, 148, 157, 169, 253, 270, 290, 334, 343, 346, 363, 379, 390, 528, 535, 549, 569, 663, 706], "ζ = 1": [-20, 44, 51, 67, 74, 84, 86, 90, 93, 105, 138, 140, 141, 159, 176, 246, 271, 291, 331, 338, 352, 359, 392, 412, 536, 542, 542, 588, 607, 705]}, "(0, 0, ζ)": {"ζ = 0": [0, 0, 0, 73, 92, 94, 96, 103, 108, 115, 128, 130, 137, 180, 190, 225, 266, 288, 318, 327, 353, 359, 374, 385, 535, 538, 538, 539, 641, 723], "ζ = 1/4*": [27, 38, 63, 63, 83, 90, 90, 97, 105, 110, 129, 132, 136, 169, 180, 229, 273, 284, 320, 329, 351, 356, 383, 395, 529, 532, 550, 556, 654, 719], "ζ = 1/2": [21, 25, 61, 62, 74, 82, 86, 104, 111, 125, 129, 134, 141, 156, 164, 230, 280, 280, 325, 331, 345, 353, 390, 404, 527, 534, 557, 567, 675, 707]}}, "density_of_states": {"bin_width_cm-1": 40, "percent_of_modes": [3, 13, 15, 14, 5, 1, 7, 2, 12, 7, 1, 0, 0, 11, 3, 1, 3, 3, 0], "percent_imaginary": 0.3}, "mean_frequency_cm-1": null, "zero_point_energy_meV_per_atom": null, "vibrational_entropy_J_per_K_mol_atoms": null, "isochoric_heat_capacity_J_per_K_mol_atoms": null}, "structure": {"cell": {"a": 10.491, "b": 6.075, "c": 6.324, "beta": 123.44}, "sites": [["Ba", "2a", 0, 0, 0], ["Ba", "4i", 0.2413, 0, 0.7271], ["Ir", "2d", 0, 0.5, 0.5], ["O", "4i", 0.2924, 0, 0.2045], ["O", "8j", 0.0539, 0.2756, 0.3451]], "relaxed_in": "r²SCAN", "starting_structure": "a calculated one from the Open Quantum Materials Database"}, "ground_state": {"method": "r²SCAN", "program": "our DFT code", "energy_above_hull_meV_per_atom": 0, "magnetic_order": "antiferromagnetic"}, "notes_on_the_results": {"notes": ["For the interpolation, each force constant, apart from the dipoles' part, which is summed by Ewald's method, is shared among its pair's periodic images, with weights that fall as the seventh power of their distance, and the shares are then adjusted to meet Born and Huang's conditions of rotational invariance and zero stress. That leaves the modes at the superlattice's own wavevectors as they were calculated.", "There are imaginary modes at 2 of the 6 wavevectors that were calculated. The lowest calculated mode is 20i cm⁻¹ at the zone-boundary point q = (1, 0, 0). It has 70% of its kinetic energy on Ba and 30% on O, and moves the atoms mostly along b. O moves furthest. So the crystal would probably distort at 0 K, unless zero-point motion prevents it. Heat can make such a structure stable, which harmonic phonons can't show.", "The optical frequencies at Γ are without the shift of the longitudinal modes, which takes none above the highest.", "The sums over the modes don't count as values, since they need every mode to be real. With every imaginary mode, which is 0.3% of all, taken as a real one of the same size, the sums over the zone give a mean frequency of 268 cm⁻¹, a zero-point energy of 49.8 meV per atom, and at 298 K an entropy of 28.9 and a heat capacity of 20.9 J/(K·mol of atoms). The lowest gap in the spectrum runs from 190 to 225 cm⁻¹.", "The forces are those of its calculated antiferromagnetic order at 0 K.", "The dispersion's lines are in the reciprocal axes of the conventional cell, and run from Γ up to the wave that doubles the primitive cell. A point with * is interpolated, which is least sure for the lowest branches, and can make a real mode imaginary, or an imaginary one real. At ζ = 0 the longitudinal modes have their shift for that direction. A mode with * that lies below the lowest calculated one may be the interpolation's own error.", "The remaining notes are on the crystal's structure and ground state.", "Without a U, the gap in r²SCAN of a compound with moments on an open d shell can be several times too narrow."]}, "run_times": {"this_property": ["Our DFT code, r²SCAN single point, 87 runs (spin-polarised): from 22 s (20 atoms, 192 k-points) to 92 s (40 atoms, 96 k-points) on 16 vCPUs (AMD EPYC), summing to 84 min.", "Our DFT code, PBEsol+U single point (20 atoms, 36 k-points, spin-polarised): 17 s on 4 vCPUs (AMD EPYC).", "Our DFT code, PBEsol+U single point, 2 runs (20 atoms, spin-polarised): 12 s (144 k-points) and 14 s (120 k-points) on 16 vCPUs (AMD EPYC).", "Our DFT code, PBEsol+U relaxation (20 atoms, 60 k-points, spin-polarised, 5 steps): 13 s on 16 vCPUs (AMD EPYC).", "Our DFT code, PBEsol+U single point with band energies, 3 runs (20 atoms, 120 k-points, spin-polarised): from 17 s (bands at 33 k-points) to 31 s (bands at 145 k-points) on 16 vCPUs (AMD EPYC), summing to 67 s.", "Our DFT code, PBEsol+U DFPT permittivity and Born charges with their ground state (20 atoms, 120 k-points, 480-point k-mesh for the field's response in a reduced basis, spin-polarised): 6.4 min on 32 vCPUs (AMD EPYC).", "phonopy, phonon spectrum and thermal properties from given force constants (10 atoms): 4 s on 4 vCPUs (AMD EPYC).", "phonopy, phonon spectrum and thermal properties from given force constants (10 atoms): 22 s on 1 vCPU (Intel Xeon).", "phonopy, phonon density of states from given force constants (10 atoms): 8 s on 1 vCPU (Intel Xeon).", "phonopy, phonon dispersion from given force constants (10 atoms): 1 s on 1 vCPU (Intel Xeon).", "Together these used 26 vCPU-hours."]}}